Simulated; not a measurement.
{"formula": "BiMgGaS4", "space_group": "Imma", "property": "band gap under pressure", "method": {"name": "r²SCAN, from cells of slightly less and more volume with the shape and atoms relaxed, at 0 K", "program": "dft", "known_error": "In our tests of r²SCAN on nine mostly stiff crystals without moments, the gap's dE/d ln V was on average 1.0 eV from the measured one and its dE/dP 7 meV per GPa, though a soft crystal's error per GPa can be many times that."}, "notes": ["The slopes leave out spin–orbit coupling, which can change them.", "The remaining notes are on the crystal's structure and ground state.", "Without spin–orbit coupling, the gap in r²SCAN of a compound of Pb, Bi or Po can be far wider than the real one, as it is in PbTe and Bi₂Te₃."], "caution": "Some of these results are doubtful; see the notes after them.", "values": {"gap_slope_with_pressure_meV_per_GPa": 12.9, "gap_slope_with_log_volume_eV": -0.94, "least_direct_gap_slope_with_log_volume_eV": -3.3, "hydrostatic_bulk_modulus_GPa": 72.6}, "structure": {"cell": {"a": 7.537, "b": 7.679, "c": 10.809}, "sites": [["Bi", "4c", 0.25, 0.25, 0.25], ["Mg", "4a", 0, 0, 0], ["Ga", "4e", 0, 0.25, 0.62], ["S", "8h", 0, 0.0153, 0.7571], ["S", "8i", 0.2393, 0.25, 0.993]], "relaxed_in": "r²SCAN", "starting_structure": "a calculated one from the Alexandria database"}, "ground_state": {"method": "r²SCAN", "program": "dft", "energy_above_hull_meV_per_atom": 87, "band_gap_eV": 0.25, "band_gap_with_spin_orbit_eV": 0.18, "magnetic_order": "none"}, "notes_on_the_results": {"notes": ["With 1% less and more volume (steps of 0.01 in ln V), and the shape and atoms relaxed, the pressure changes by +0.74 and −0.71 GPa, which is a bulk modulus of 72.6 GPa. Each 1% of volume changes a by 0.36%, b by 0.33% and c by 0.31%.", "The r²SCAN gap changes by +10 meV when squeezed and by −9 meV when stretched, so dE/d ln V is −0.94 eV and dE/dP is 12.9 meV per GPa.", "The least direct gap changes by +34 meV when squeezed and by −32 meV when stretched, so its dE/d ln V is −3.30 eV and its dE/dP is 45.5 meV per GPa.", "A slope of under 1 eV in the volume is within the method's error, so even its sign is unsure."]}, "run_times": {"this_property": ["r²SCAN relaxation in a fixed cell, 6 runs (14 atoms, 5×5×5 k-mesh): from 6 s (1 step) to 14 s (2 steps) on 16 vCPUs (AMD EPYC), summing to 61 s.", "r²SCAN single point with band energies, 3 runs (14 atoms, 72 k-points, bands at 93 k-points): 9 to 10 s each on 16 vCPUs (AMD EPYC), summing to 28 s.", "Together these used 24 vCPU-minutes."]}}